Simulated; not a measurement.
{"formula": "Mn2(AsO4)(OH)", "space_group": "Pnnm", "property": "lattice thermal conductivity", "of": {"temperature_K": 600}, "method": {"name": "the phonons' Boltzmann equation with three-phonon, four-phonon and isotope scattering but none by spins, and wave-like tunnelling between branches, on forces from r²SCAN+U", "program": "The DFT code, phono3py 4.13 and FourPhonon 1.3, with our own scripts for the force constants", "known_error": "In our tests near 300 K, some in PBEsol, crystals that were too anharmonic for this method or had imaginary modes came out at 0.3 to 4 times the measured value."}, "notes": ["An element's sites are numbered in the order in which the structure lists them.", "Wavevectors q are in the reciprocal axes of the conventional cell.", "The remaining notes are on the crystal's structure and ground state.", "In our tests on oxides of divalent Mn or Ni, the gap in r²SCAN with a U was mostly too narrow, by up to 1.8 eV.", "r²SCAN+U can choose the wrong magnetic order, or give one to a crystal that really has none."], "caution": "Some of these results are doubtful; see the notes after them.", "structure": {"cell": {"a": 8.536, "b": 8.728, "c": 6.33}, "sites": [["Mn", "4e", 0, 0, 0.2481], ["Mn", "4g", 0.1422, 0.3672, 0], ["H", "4g", 0.2168, 0.0827, 0], ["As", "4g", 0.2452, 0.7451, 0], ["O", "4g", 0.1043, 0.609, 0], ["O", "4g", 0.1136, 0.128, 0], ["O", "4g", 0.4172, 0.6471, 0], ["O", "8h", 0.2249, 0.8592, 0.2154]], "relaxed_in": "r²SCAN+U (U = 1.7 eV on Mn)", "starting_structure": "a measured one from the Crystallography Open Database"}, "values": {"conductivity_W_per_m_K": null}, "ground_state": {"method": "r²SCAN+U", "program": "dft", "energy_above_hull_meV_per_atom": 0, "magnetic_order": "antiferromagnetic"}, "notes_on_the_results": {"notes": ["The conductivity isn't settled, since the calculation gives its phonons a mean width of 17.0% of their frequencies, counting none as over 100%, which is too wide for the method, whose limit is 8%. That width may be the method's error, since the crystal has stiff bonds, with phonons up to 3750 cm⁻¹, and where such bonds swing, as in a molecular ion, this method can overstate four-phonon scattering. Without four-phonon scattering, whose calculated rates are unsure once they are so high, the mean width would be 5.6%. The fitted force constants give no imaginary phonon.", "The solution itself came to 1.52 W/(m K), as a mean over directions. That and the figures below may be far off, and count as no values. In our tests, crystals that were too anharmonic mostly came out at 0.4 to 0.9 times their measured conductivities, but CuI at 4 times. The force constants were fitted to the forces in 20 randomly displaced supercells, with Born charges found by perturbation theory with PBEsol+U, on the crystal as relaxed in that, with a U of 3.9 eV on Mn.", "By direction, the solution came to 1.52 W/(m K) along a, 1.77 along b and 1.26 along c.", "The forces are those of the antiferromagnetic state that was calculated, at 0 K. Its spins then have less symmetry than the crystal, so the fit averages the force constants over their domains, and misses the harmonic forces by 0.2%. Heat that the spins carry is left out, and so is their scattering of phonons. That scattering would lower the lattice's part, above all where the spins are disordered. In our test at 300 K, MnF₂, MnO and MnTe, and NiO and Fe₂O₃ with a U, came out at 0.7 to 1.4 times their measured conductivities, but Cr₂O₃ at 3.4 times.", "The heat capacity is 2.78 MJ/(m³ K). In displacements as large as classical thermal motion's, the cubic forces are 25% of the harmonic ones. The strongest bonds set that figure, which says little of a loosely held atom. Over all the modes, most of which carry little heat, the phonons' widths are on average 17.0% of their frequencies, and would be 5.6% without four-phonon scattering. Four-phonon collisions make 29% of the scattering of those that carry the heat.", "Half of the heat is carried by phonons below 47 cm⁻¹, and nine tenths below 150, in a spectrum that reaches 3750 and whose widest gap runs from 888 to 3748. Half is carried by free paths of over 9.4 nm, in modes that hold 0.62% of the heat capacity. Half is carried by phonons that are faster than 2.5 km/s, and half by those that live longer than 3.3 ps. These medians follow whichever modes still carry the heat, so more scattering can raise them.", "By frequency, in steps of 25 cm⁻¹ from zero, the shares of the heat are 6, 48, 23, 4, 5, 3, 3, 2 and 1%, with 5% above 225. By branch, counted from the lowest at each wavevector, the first 6 carry 32, 30, 8, 9, 1 and 1%, and the other 102 together 20%.", "These are the 8 modes with the largest shares of the heat on this mesh of 125 wavevectors, each with its number of equivalent wavevectors, its frequency, speed and lifetime, and their joint share: branch 2 at q = (0, 0, 1/5), ×2, 30 cm⁻¹, 2.8 km/s, 13 ps, 4.4%; branch 1 at q = (0, 1/5, 0), ×2, 21 cm⁻¹, 2.7 km/s, 17 ps, 3.6%; branch 2 at q = (1/5, 1/5, 0), ×4, 29 cm⁻¹, 2.6 km/s, 9.4 ps, 3.6%; branch 1 at q = (1/5, 1/5, 1/5), ×8, 37 cm⁻¹, 2.4 km/s, 5.3 ps, 3.4%; branch 1 at q = (1/5, 1/5, 0), ×4, 28 cm⁻¹, 2.5 km/s, 9.9 ps, 3.4%; branch 2 at q = (0, 1/5, 1/5), ×4, 39 cm⁻¹, 2.7 km/s, 6.5 ps, 3.1%; branch 1 at q = (1/5, 0, 1/5), ×4, 31 cm⁻¹, 2.2 km/s, 9.5 ps, 3.0%; branch 2 at q = (1/5, 1/5, 1/5), ×8, 45 cm⁻¹, 2.5 km/s, 4.1 ps, 3.0%. The modes nearest Γ also stand for the longer waves that the mesh misses, so their shares, and those of the lowest frequencies, depend on the mesh. The four-phonon rates are sampled at random, so the lifetime and share of a mode that is scattered mostly that way can be far off.", "It would be 30% higher without four-phonon scattering, the same with one isotope of each element, and the same by relaxation times, which treat every collision as resisting the flow. Tunnelling between modes gives 51% of it, or 0.78 W/(m K), which is left out of the shares of the heat above. Our own correction for the longest sound waves, which phono3py's mesh samples poorly, gives 9% of the conductivity. In grains of 100 nm, whose walls scatter every phonon, it is 1.42 W/(m K), or 93% as much. That includes 0.78 W/(m K) of tunnelling, which was calculated again with the walls' scattering added to the modes' widths. Of the heat in those grains, tunnelling aside, half is carried below 51 cm⁻¹ and nine tenths below 161, and the lowest three branches carry 66%. With tunnelling, the conductivity within such a grain is 1.44 W/(m K) along a, 1.65 along b and 1.18 along c. Tunnelling isn't calculated again for the mean values without four-phonon scattering and with one isotope of each element, but is held at 0.78 W/(m K).", "By the fitted force constants, the lowest optical mode at Γ is 51 cm⁻¹, with 58% of its kinetic energy on O (39% on O1 and 18% on O4), 27% on As and 15% on Mn; and the lowest mode of the waves that double the cell, at q = (1/2, 0, 0), is 42 cm⁻¹, moving the atoms mostly along c, with 35% of its kinetic energy on O (18% on O1 and 11% on O4), 34% on Mn (22% on Mn2 and 12% on Mn1) and 31% on As. A mode can be low because its atoms are heavy, so these shares needn't show which atom is held most loosely.", "At 600 K its phonons are strongly damped. Heat then also shifts their frequencies, which is left out, and can change the value by a third or more. The widths and the four-phonon share may be too high, and the conductivity too low, since the crystal has stiff bonds, with phonons up to 3750 cm⁻¹, and where such bonds swing, as in a molecular ion, this method can overstate four-phonon scattering. Hydrogen's zero-point motion is large, and its effect on the force constants is left out. In our test, r²SCAN gave LiH 1.5 times its measured conductivity, and NaH 3 times a pressed pellet's.", "A separate calculation of its harmonic spectrum, by frozen waves, found no imaginary mode at its own wavevectors.", "The remaining notes are on the crystal's structure and ground state.", "In rougher runs, whose k-points may differ, another magnetic order lies only 3.0 meV per Mn above the one that is given, and has a gap in r²SCAN+U that is about 0.3 eV narrower."]}, "run_times": {"this_property": ["Drawing of randomly displaced supercells: 6 s on 4 vCPUs (AMD EPYC).", "r²SCAN+U single point, 24 runs (spin-polarised): from 67 s (216 atoms, 2 k-points) to 5.2 min (360 atoms, 2 k-points) on 16 vCPUs (Intel Xeon), summing to 68 min.", "PBEsol+U single point, 2 runs (72 atoms, spin-polarised): 22 s (16 k-points) and 33 s (48 k-points) on 16 vCPUs (Intel Xeon).", "PBEsol+U relaxation (72 atoms, 16 k-points, spin-polarised, 6 steps): 33 s on 16 vCPUs (Intel Xeon).", "PBEsol+U single point with band energies, 2 runs (72 atoms, 48 k-points, spin-polarised): 95 s (bands at 10 k-points) and 1.7 min (bands at 50 k-points) on 16 vCPUs.", "PBEsol+U DFPT permittivity and Born charges with their ground state (72 atoms, 24 k-points, further k-points of its own for the field's response, spin-polarised): 24 min on 16 vCPUs (Intel Xeon).", "phono3py and FourPhonon, phonon Boltzmann transport with three-phonon scattering and randomly sampled four-phonon processes, after a fit of force constants to given forces (36 atoms, 125 three-phonon q-points): 6.4 min on 16 vCPUs (AMD EPYC).", "Together these used 28 vCPU-hours."]}}